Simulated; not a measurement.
{"formula": "MgSeO3", "space_group": "Pnma", "property": "point defect", "of": {"defect": "S on O's site", "site": ["O", "8d", 0.1825, 0.0787, 0.3619]}, "method": {"name": "HSE06 supercell at one k-point, with the atoms held where r²SCAN left them after a search in PBEsol, and corrected for its size", "program": "VASP 6.6.1, with our DFT code for the band gap and the permittivities, and pydefect 0.10.1 for the correction"}, "notes": ["No charge more positive than +4 was calculated, though it may reach one, so a level may be missing. An electron that might trap itself beside it wasn't sought. Only the nearest neighbours are listed, so longer bonds may be left out.", "The remaining notes are on the crystal's structure and ground state.", "A real form can lie above another if it is made at high pressure or temperature. DFT can also misrank two forms, as r²SCAN puts rutile above anatase, and hcp Co above bcc.", "The gap in r²SCAN is typically 20 to 30% too narrow, by our tests."], "caution": "Some of these results are doubtful; see the notes after them.", "structure": {"cell": {"a": 5.933, "b": 7.663, "c": 5.004}, "sites": [["Mg", "4a", 0, 0, 0], ["Se", "4c", 0.0224, 0.25, 0.4819], ["O", "4c", 0.0691, 0.25, 0.8208], ["O", "8d", 0.1825, 0.0787, 0.3619]], "relaxed_in": "r²SCAN", "starting_structure": "a calculated one from the Materials Project"}, "values": {"host_band_gap_eV": 5.61, "stable_charges": null, "transition_levels": [{"charges": "+4/+2", "above_valence_band_eV": 0.3, "below_conduction_band_eV": 5.31}, {"charges": "+2/0", "above_valence_band_eV": 1.12, "below_conduction_band_eV": 4.49}, {"charges": "0/-2", "above_valence_band_eV": null, "below_conduction_band_eV": null}, {"charges": "-2/-4", "above_valence_band_eV": null, "below_conduction_band_eV": null}]}, "ground_state": {"method": "r²SCAN", "program": "our DFT code", "energy_above_hull_meV_per_atom": 37, "magnetic_order": "none"}, "notes_on_the_results": {"notes": ["Charges from +4 to −4 were calculated, in a supercell of 80 atoms whose images lie 10.0 Å apart. There, at one mean-value k-point, away from Γ, VASP relaxed 34 defect structures with PBEsol, and then, with r²SCAN, the best at each charge that the defect held. A relaxation stops, often at its first step in the second functional, once it is predicted to gain under 4 meV more in the first or 8 meV in the second, and that gain is counted. One that runs out of steps may have up to 50 meV left. The size correction (after Kumagai and Oba) uses a static permittivity of 7.2 to 10.6 by axis. Of two sites it is on the one that is lowest at a charge of 0, by 0.10 eV in PBEsol. Its other charges were started only there, and on another site its levels may differ.", "VASP then ran HSE06 on nine of the defect's structures and on the perfect cell, with the atoms held. Those are the states that were stable in r²SCAN or might become so, and the hybrid hasn't tested any other charge. The valence-band top is the perfect cell's highest level, moved by r²SCAN's step from its k-point to the true top, and the gap of 5.6 eV is HSE06's by our DFT code.", "The study in r²SCAN has these doubts. At a charge of −2, but for the move of the conduction-band bottom to HSE06's, electrons are bound hardly more deeply than in the perfect crystal, if at all, and may lie on the host. So that charge isn't counted. At a charge of −4, but for the move of the conduction-band bottom to HSE06's, electrons are bound hardly more deeply than in the perfect crystal, if at all, and may lie on the host. So that charge isn't counted. Whether a charge more negative than 0 is stable isn't known, since that turns on an energy that this method can't give. The hybrid ran only on its structures, so a level beside a charge of −2 and −4 isn't settled here either.", "As the Fermi level rises through the gap, the defect's charge seems to go from +4 to +2, then 0, then −2, then −4. (+4/+2) lies 0.30 eV above the valence-band top and 5.31 eV below the conduction-band bottom. It takes more than one electron at once (negative U), and there the charge +3 lies 0.28 eV higher. (+2/0) lies 1.12 eV above the valence-band top and 4.49 eV below the conduction-band bottom. It takes more than one electron at once (negative U), and there the charge +1 lies 0.27 eV higher. (0/−2) isn't settled, and came out 4.25 eV above the valence-band top and 1.36 eV below the conduction-band bottom. It takes more than one electron at once (negative U), and there the charge −1 lies 0.26 eV higher. (−2/−4) isn't settled, and came out 5.02 eV above the valence-band top and 0.60 eV below the conduction-band bottom. It takes more than one electron at once (negative U), and there the charge −3 lies 0.61 eV higher.", "Counting from the valence-band top, the study from r²SCAN's energies, in the same gap, has (+4/+2) at 0.24 eV; (+2/0) at 1.08 eV; (0/−2) at 4.16 eV; (−2/−4) at 4.89 eV. Not all of that study's levels are settled.", "At a charge of 0, it has 1 Se at 2.12 Å and 2 Mg at 2.38 Å, where O had 1 Se at 1.73 Å and 2 Mg at 2.09 to 2.19 Å. At a charge of −2, it has 1 Se at 2.16 Å and 2 Mg at 2.42 Å, where O had 1 Se at 1.73 Å and 2 Mg at 2.09 to 2.19 Å, and one O atom has moved 1.1 Å off its site. At a charge of +2, it has 1 O at 1.68 Å, where O had 1 Se at 1.73 Å and 2 Mg at 2.09 to 2.19 Å (of which 2 Mg are now 2.42 to 2.60 Å away and 1 Se is now 2.26 Å away), and lies 0.5 Å off the site, and one O atom has moved 0.7 Å towards the defect's site. At a charge of −4, it has 2 Se at 2.30 to 2.76 Å and 2 Mg at 2.38 Å, where O had 2 Se at 1.73 to 2.90 Å and 2 Mg at 2.09 to 2.19 Å, and one O atom has moved 1.0 Å away from the defect's site. At a charge of +4, it has 1 O at 1.58 Å, where O had 1 Se at 1.73 Å and 2 Mg at 2.09 to 2.19 Å (of which 2 Mg are now 2.59 to 2.69 Å away and 1 Se is now 2.89 Å away), and lies 1.1 Å off the site, and one Se atom has moved 1.1 Å away from the defect's site.", "At a charge of +3, HSE06 leaves a force of 1.1 eV/Å, net of any in the perfect cell, on an atom of a localised state that misses being stable by 0.28 eV, so that state might gain up to some tenths of an eV by relaxing.", "In the study in r²SCAN, the last hole at a charge of +4 is bound hardly more deeply, if at all, than one that traps itself in the perfect crystal, which gains 0.47 eV with its self-interaction avoided. So it may belong or pass to the host, and that charge may not be stable. HSE06 often makes so wide a gap too narrow, by a few tenths of an eV or, in the widest, by over 2 eV, so levels may lie further from one edge or both than is given, and one just inside the true gap may be missed.", "The remaining notes are on the crystal's structure and ground state.", "The crystal lies 37 meV per atom above another structure of this formula, one built by analogy with a form of NiSeO₃, in space group C2/c."], "on_the_method": {"known_error": "This sort of defect wasn't checked systematically, but donors' levels deeper than 0.1 eV were 0.3 eV from measured ones on average, and anion vacancies' 0.5 eV."}}, "run_times": {"this_property": ["Our DFT code, r²SCAN single point (20 atoms, 54 k-points): 10 s on 4 vCPUs (AMD EPYC).", "Our DFT code, HSE06 single point with band energies (20 atoms, 24 k-points, bands at 2 k-points): 53 s on 16 vCPUs (AMD EPYC).", "Our DFT code, r²SCAN single point with band energies (20 atoms, 96 k-points, bands at 4 k-points): 14 s on 4 vCPUs (AMD EPYC).", "Our DFT code, r²SCAN DFPT Γ-point phonons, permittivity and Born charges with their ground state (20 atoms, 54 k-points, further k-points of its own for the field's response): 34 s on 16 vCPUs (AMD EPYC).", "pydefect, finite-size charge corrections, 46 runs: 2 to 3 s each on 4 vCPUs, summing to 94 s.", "Its runs, timed or not, include those on the perfect crystal, and the semilocal search for the defect's structures."]}}